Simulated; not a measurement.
{"subject": "InAlP₂ with Ge on 3.12% of the Al sites (3.4×10²⁰ cm⁻³)", "series": ["Dopants on 3.12% of the Al sites of InAlP₂ (3.4×10²⁰ cm⁻³)", "Ge on Al in InAlP₂"], "host": {"name": "InAlP₂", "space_group": "P-4m2", "conventional_vectors_ang": {"a": [0.0, -4.016, 0.0], "b": [4.016, 0.0, 0.0], "c": [0.0, 0.0, 5.694]}, "about": "Its lattice was relaxed beforehand in our DFT code, with r²SCAN. It's an ordered model of an alloy whose real crystals are usually disordered.", "conduction_edge_at": "M", "valence_edge_at": "Γ"}, "cell": {"about": "One neutral dopant in a periodic cell with the undoped lattice, so the dopants form an ordered array, all of them substitutional, with no pairs, clusters or compensating defects. It doesn't show whether so much can be dissolved, or how much of it would be active in a real sample. In particular, one neutral dopant can't form a negative DX centre by taking another's electron.", "formula": "In32Al31P64Ge", "nearest_dopants_apart_ang": 16.1, "vectors_ang": [[16.066, 0.0, 0.0], [0.0, 16.066, 0.0], [8.033, 8.033, 11.388]]}, "structure": {"method": "r²SCAN in VASP 6.6.1 (our patched build), on a k-mesh of 3×3×3, through Γ, with our own optimiser. PBEsol first relaxed 6 starts with no symmetry in a cell of 64 atoms: the dopant on its site, with its neighbours moved out or in, with a bond broken in either of two ways, and shaken. r²SCAN then relaxed the lowest few there, each with the symmetry that it nearly had, and the best once more with no symmetry and a bond stretched. The lowest, and up to three others that might be lower at this concentration, were then relaxed in this cell. A form with less symmetry is taken only if it's lower by about 0.03 eV. In r²SCAN, a dopant whose valence differs from the replaced atom's began with a moment, and unless one is given lost it, or was lower without it. A hybrid's own relaxation, which wasn't run, might trap a carrier that this leaves free.", "site": "Al site, beside 4 P", "point_group": "-42m", "keeps_the_site's_symmetry": true, "dopant's_move_ang": 0.0, "bonds_ang": ["P 2.458", "P 2.458", "P 2.458", "P 2.458"], "moment_bohr_magnetons": 0.91, "the_replaced_atom's_bonds_ang": ["P 2.389", "P 2.389", "P 2.389", "P 2.389"], "atoms_near_the_dopant_ang": ["Ge 0.000 0.000 0.000", "P -2.069 0.000 -1.328", "P 0.000 -2.069 1.328", "P 0.000 2.069 1.328", "P 2.069 0.000 -1.328", "In -2.013 -2.019 -2.854", "In 2.020 2.013 2.854", "In -2.013 2.020 -2.854", "In 2.020 -2.013 2.854", "In 2.013 -2.019 -2.854", "In 2.013 2.020 -2.854", "In -2.019 2.013 2.854", "In -2.019 -2.013 2.854", "Al 0.000 4.039 -0.001", "Al 0.000 -4.039 -0.001", "Al 4.039 0.000 0.001", "Al -4.039 0.000 0.001"]}, "lattice_strain": {"method": "r²SCAN in VASP 6.6.1 (our patched build): the doped cell's stress, less the undoped cell's and corrected for the plane waves' cutoff and the forces left on its atoms, over the host's stiffness. This is the strain that would free the cell, to first order, averaged over the dopant's orientations. It includes the free carriers' own effect. The bands below are at the undoped lattice, and the gap's further change is the undoped host's under this strain, in r²SCAN.", "known_error": "Against measured lattices, for 17 dopants in Si, Ge, diamond, GaAs, GaSb and two oxides, the median error in the strain over the dopants' density was 0.25 Å³, or 9%, with every sign right, which passed our check. In those oxides, Nb's in SrTiO₃ was 1% too large, and Sn's in In₂O₃ 37% too small. It has no layered host.", "mean_linear_strain_percent": 0.065, "by_axis_percent": {"across c": 0.091, "along c": 0.012}, "linear_strain_over_the_dopants'_density_ang3": 1.9, "gap's_further_change_eV": 0.006}, "bands": {"method": "Each method is a self-consistent run in VASP 6.6.1 (our patched build) on the structure above, with a Gaussian smearing of 0.08 eV and no spin–orbit coupling. Our own script unfolds its orbitals by projecting them on the host's Bloch states. A doped cell's band edge is where most of the weight of the host's edge state has gone, so the dopant's own states may lie in the gap beyond it. Where the dopant splits degenerate states, an edge or valley is the mean of those that fold onto one k-point of the cell. Changes are from the same cell with no dopant, and an edge's own shift is against the mean potential at the cores of the host's atoms beyond the dopant's neighbours. A share on an atom is that of the weight within all the atoms' spheres. Carriers count as free where over half of their orbital (or 35%, if that gives a whole number of them) lies on the host's few states nearest the edge, or nearly all on its nearest dozen, and the edge itself holds some. Two filled orbitals that share one such state evenly count as one. The plane waves reach 430 eV, with the PAW files Al_GW, Ge_d_GW, In_d_GW and P_GW. Levels are from the doped cell's valence edge, and their ranges are over the k-points that were run. The dopant's own are the states with over a quarter of their weight on it, within the energies that were looked at.", "known_error": "Which of a dopant's carriers are bound, and its own levels, weren't checked against measurements, and one dopant in a cell can't be a mixture of charge states. Mo on 6.25% of In₂O₃'s In sites has no free electrons here in HSE06, though measured Mo-doped films have 2 to 5×10²⁰ cm⁻³. In our tests on F in ZnO and Al in Si, a cutoff of 620 eV with finer grids moved the meta-GGAs' change of gap, Fermi level and mass by at most 1%. For Al in 54 atoms of Si, a finer k-mesh moved HSE06's by 3%, 1% and under 1%. The array's shape matters. For 147 dopants in two shapes of cell, scaled to one concentration, r²SCAN's change of gap differed by a median of 0.012 eV (28% of it), and for one in ten by over 0.04 eV, or more than its own size. ", "r²SCAN, a meta-GGA": {"k_mesh": "3×3×3, through Γ", "spin": "It was started with a moment, and the array's moments are all parallel. An edge's level is the two spins' mean.", "outcome": "It gives no free carriers.", "moment_bohr_magnetons": {"cell": 0.91, "in_the_dopant's_sphere": 0.15, "in_its_neighbours'": 0.28}, "undoped_gap_eV": 1.92, "gap_change_eV": -0.003, "conduction_edge": {"shift_eV": -0.01, "weight_kept_percent": 100, "on_the_dopant_percent": 1.4, "minority_spin_over_majority_eV": 0.007}, "valence_edge": {"shift_eV": -0.007, "weight_kept_percent": 100, "on_the_dopant_percent": 0.2, "minority_spin_over_majority_eV": 0.007}, "gap_between_the_cell's_filled_and_empty_bands_at_the_k_points_run_eV": -0.009, "next_valleys": [{"band": "conduction", "at": "0.21 of the way from Γ to Z", "from_the_edge_when_undoped_eV": 0.134, "change_eV": -0.016}, {"band": "conduction", "at": "R", "from_the_edge_when_undoped_eV": 0.267, "change_eV": 0.005}], "conduction_band_at_the_level_that_one_electron_for_each_dopant_would_reach": {"slope_over_the_undoped_band's": 1.0, "at_each_pair_of_k_points": [0.98, 0.98, 1.04, 0.98], "with_only_the_seven_nearest_put_down_to_the_array": 1.0, "with_the_array's_own_slowing": 0.98, "weight_kept_percent": 94, "on_the_dopant_percent": 3.3, "mostly_in_its_shell": "p", "on_the_replaced_atom_when_undoped_percent": 0.6}, "impurity_bands_in_the_gap": [{"spin": "majority", "mean_eV": 1.55, "range_eV": [1.32, 1.63], "filled_percent": 95, "on_the_dopant_percent": 28, "on_its_neighbours_percent": 43, "can_hold_electrons": 1}, {"spin": "minority", "mean_eV": 1.87, "range_eV": [1.62, 1.95], "filled_percent": 5, "on_the_dopant_percent": 27, "on_its_neighbours_percent": 39, "can_hold_electrons": 1}], "dopant's_own_levels": [{"shell": "s", "lies": "in the gap", "spin": "majority", "mean_eV": 1.55, "range_eV": [1.32, 1.63], "filled_percent": 95, "on_the_dopant_percent": 28}, {"shell": "s", "lies": "in the gap", "spin": "minority", "mean_eV": 1.87, "range_eV": [1.62, 1.95], "filled_percent": 4, "on_the_dopant_percent": 27}], "energies_looked_at_eV": [-1.2, 3.5], "notes": ["The cell's own gap is negative, as its filled and empty bands overlap."]}, "TASK, a meta-GGA made for band gaps": {"k_mesh": "3×3×3, through Γ", "spin": "It was started with a moment, and the array's moments are all parallel. An edge's level is the two spins' mean.", "outcome": "It gives no free carriers.", "moment_bohr_magnetons": {"cell": 0.99, "in_the_dopant's_sphere": 0.21, "in_its_neighbours'": 0.32}, "undoped_gap_eV": 2.321, "gap_change_eV": 0.018, "conduction_edge": {"shift_eV": 0.012, "weight_kept_percent": 100, "on_the_dopant_percent": 0.1, "minority_spin_over_majority_eV": 0.007}, "valence_edge": {"shift_eV": -0.006, "weight_kept_percent": 100, "on_the_dopant_percent": 0.2, "minority_spin_over_majority_eV": 0.011}, "gap_between_the_cell's_filled_and_empty_bands_at_the_k_points_run_eV": 0.182, "next_valleys": [{"band": "conduction", "at": "0.21 of the way from Γ to Z", "from_the_edge_when_undoped_eV": 0.366, "change_eV": -0.05}, {"band": "conduction", "at": "R", "from_the_edge_when_undoped_eV": 0.37, "change_eV": -0.014}], "conduction_band_at_the_level_that_one_electron_for_each_dopant_would_reach": {"slope_over_the_undoped_band's": 1.02, "at_each_pair_of_k_points": [0.99, 0.98, 1.12, 0.99], "with_only_the_seven_nearest_put_down_to_the_array": 1.02, "with_the_array's_own_slowing": 1.01, "weight_kept_percent": 99, "on_the_dopant_percent": 2.3, "mostly_in_its_shell": "p", "on_the_replaced_atom_when_undoped_percent": 0.3}, "impurity_bands_in_the_gap": [{"spin": "majority", "mean_eV": 1.86, "range_eV": [1.66, 1.92], "filled_percent": 99, "on_the_dopant_percent": 30, "on_its_neighbours_percent": 46, "can_hold_electrons": 1}], "dopant's_own_levels": [{"shell": "s", "lies": "in the gap", "spin": "majority", "mean_eV": 1.86, "range_eV": [1.66, 1.92], "filled_percent": 99, "on_the_dopant_percent": 30}, {"shell": "s", "lies": "in the gap", "spin": "minority", "mean_eV": 2.3, "range_eV": [2.11, 2.37], "filled_percent": 1, "on_the_dopant_percent": 30}], "energies_looked_at_eV": [-1.2, 3.9], "notes": ["The cell's own gap is narrower than that between these edges, since other states lie between them.", "This method puts another state lowest at the conduction edge's k-point than the others do, so its edge and its change of gap are that state's."]}, "LAK, a meta-GGA made for gaps and bonding": {"k_mesh": "3×3×3, through Γ", "spin": "It was started with a moment, and the array's moments are all parallel. An edge's level is the two spins' mean.", "outcome": "It gives no free carriers.", "moment_bohr_magnetons": {"cell": 0.99, "in_the_dopant's_sphere": 0.2, "in_its_neighbours'": 0.31}, "undoped_gap_eV": 2.325, "gap_change_eV": -0.004, "conduction_edge": {"shift_eV": -0.011, "weight_kept_percent": 100, "on_the_dopant_percent": 1.5, "minority_spin_over_majority_eV": 0.008}, "valence_edge": {"shift_eV": -0.007, "weight_kept_percent": 100, "on_the_dopant_percent": 0.2, "minority_spin_over_majority_eV": 0.008}, "gap_between_the_cell's_filled_and_empty_bands_at_the_k_points_run_eV": 0.183, "next_valleys": [{"band": "conduction", "at": "0.21 of the way from Γ to Z", "from_the_edge_when_undoped_eV": 0.137, "change_eV": -0.031}, {"band": "conduction", "at": "R", "from_the_edge_when_undoped_eV": 0.323, "change_eV": 0.007}], "conduction_band_at_the_level_that_one_electron_for_each_dopant_would_reach": {"slope_over_the_undoped_band's": 1.01, "at_each_pair_of_k_points": [0.99, 0.99, 1.07, 0.99], "with_only_the_seven_nearest_put_down_to_the_array": 1.01, "with_the_array's_own_slowing": 0.99, "weight_kept_percent": 93, "on_the_dopant_percent": 3.8, "mostly_in_its_shell": "p", "on_the_replaced_atom_when_undoped_percent": 0.6}, "impurity_bands_in_the_gap": [{"spin": "majority", "mean_eV": 1.76, "range_eV": [1.54, 1.82], "filled_percent": 99, "on_the_dopant_percent": 29, "on_its_neighbours_percent": 45, "can_hold_electrons": 1}, {"spin": "minority", "mean_eV": 2.23, "range_eV": [2.01, 2.3], "filled_percent": 1, "on_the_dopant_percent": 28, "on_its_neighbours_percent": 40, "can_hold_electrons": 1}], "dopant's_own_levels": [{"shell": "s", "lies": "in the gap", "spin": "majority", "mean_eV": 1.76, "range_eV": [1.54, 1.82], "filled_percent": 99, "on_the_dopant_percent": 29}, {"shell": "s", "lies": "in the gap", "spin": "minority", "mean_eV": 2.23, "range_eV": [2.01, 2.3], "filled_percent": 1, "on_the_dopant_percent": 28}], "energies_looked_at_eV": [-1.1, 3.8], "notes": ["The cell's own gap is narrower than that between these edges, since other states lie between them."]}, "no_result": {"HSE06": "It wasn't run in this cell."}, "agreement": "The methods agree on the number of free carriers. At the undoped lattice the gap changes by no more than 0.01 eV in r²SCAN and LAK, and widens in TASK."}, "run_times": ["PBEsol relaxation of a doped cell in VASP, 6 runs (64 atoms): 234 to 595 s each on 8 vCPUs (AMD EPYC, Intel Xeon).", "r²SCAN relaxation of a doped cell in VASP, 3 runs (64 to 128 atoms): 1,557 to 8,196 s each on 32 vCPUs (AMD EPYC, Intel Xeon).", "r²SCAN bands of the doped cell in VASP (128 atoms): 6,952 s on 32 vCPUs (Intel Xeon).", "r²SCAN bands of the undoped cell in VASP (128 atoms): 4,109 s on 32 vCPUs (Intel Xeon).", "TASK bands of the doped cell in VASP (128 atoms): 6,811 s on 32 vCPUs (Intel Xeon).", "TASK bands of the undoped cell in VASP (128 atoms): 4,849 s on 32 vCPUs (Intel Xeon).", "LAK bands of the doped cell in VASP (128 atoms): 15,214 s on 32 vCPUs (Intel Xeon).", "LAK bands of the undoped cell in VASP (128 atoms): 4,022 s on 32 vCPUs (Intel Xeon).", "r²SCAN stress of the doped cell in VASP (128 atoms): 13,174 s on 32 vCPUs (AMD EPYC).", "r²SCAN stress of the undoped cell in VASP (128 atoms): 3,994 s on 32 vCPUs (AMD EPYC)."]}